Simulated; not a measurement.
{"film": "amorphous In–Ga–Zn oxide (In:Ga:Zn = 4:2:3)", "defect": "one added H", "method": "Plane-wave PAW DFT in VASP 6.6.1, with the potentials In_d, Ga_d_GW, Zn, O and H, at 450 eV, in a periodic amorphous cell of about 72 metal atoms, made self-consistent at the one k-point (¼, ¼, ¼). Each run begins with a rough one in PBEsol, which in a charged cell gives a BRMIX warning, as it starts from neutral atoms. Every run is a single point at a structure that r²SCAN relaxed in our DFT code, in a cell that a learned potential had quenched. A defect's structure is a minimum from a search about one site. It needn't be the lowest there, nor its charge the stable one. The cell has one defect for about 100 O, and a uniform background cancels any charge. Its O are matched to the perfect film's by the least movement, which also names any vacant site, and a distance from the defect is from the nearest of that site and its H. r²SCAN and LAK are meta-GGAs, and HSE06 is a screened hybrid. A quadrupole coupling, as NMR sees it, is C_Q = eQV_zz/h, where V_zz is the largest principal value in size of the electric field gradient at the nucleus, with the atoms at rest and no spin. η is that tensor's asymmetry, from 0 to 1, and near 1 the sign of C_Q means little. Q is 2.85783 for ²H, −25.58 for ¹⁷O, 772 for ¹¹⁵In, 107 for ⁷¹Ga and 122 for ⁶⁷Zn, in mb (Pyykkö, Mol. Phys. 116, 1328, 2018), the last good to 8%. The cores are frozen, so their polarisation is left out. The atoms described are any H, any hydroxyl's O, the nearest metal to any H on metal and, where electrons are trapped, the nearby metal or pair of metals whose spheres gain most s electrons in r²SCAN. Beside an H, those must also match the metals that hold the electrons in our DFT code. If that leaves no O or no metal, the most changed one is added, which is that within 4 Å whose 1s level the defect moves most, up or down. In, Ga and Zn count as bonded to O within 2.65, 2.35 and 2.5 Å, and to H within 2.45, 2.2 and 2.25, and H to O within 1.3.", "film's_making": "The film is modelled by 6 cubic, periodic and stoichiometric cells of 168 atoms, with no surface and no hydrogen of their own. A learned potential cooled each from a melt, at 10 K/ps from 1,900 to 700 K, at no pressure. 2 more of this film's cells were dropped for beginning to crystallise. r²SCAN relaxed the cells to zero pressure, though a cube keeps a shear stress of about 1 GPa, and aged them: it put a vacancy (neutral, and +2) or a proton at each O, or a hydride beside each metal atom, relaxed, undid that and relaxed again, and kept any form that was over 0.04 eV lower with no O–O or metal–metal bond. A wider search can still find lower ones. A sputtered or ALD film isn't made so, and its structure may differ.", "known_errors": "Against PySCF's r²SCAN with all electrons in 11 small molecules, the gradients at In, Ga and Zn were on average 10 to 12% too small with the usual potentials, and 2 to 4% with semicore ones, which free the next s and p shells. With either they were about 4% too small at O, and 3% too large at H. In four cells of amorphous InGaZnO₄, semicore potentials raised In's by 10%, Ga's by 9% and Zn's by 4%. No value here is corrected for that. In five defects' cells with the usual potentials, a cutoff of 600 eV or four k-points moved an element's in r²SCAN by under 1% on average. No larger cell was tried, and no second code has repeated a film.", "lab_check": "Against seven measured couplings of Zn, Ga and O in crystalline oxides and hydroxides, r²SCAN's median miss was 20%, which misses our bar of 15%, LAK's 20% and HSE06's 18%. r²SCAN's were 20 to 26% too small at three Ga, 43% at the one Zn, and up to 17% too large at three O. With semicore potentials, which we tried afterwards, its median miss was 18%. We found none at In or H, or in a film.", "series": "Quadrupole couplings: added H atoms in amorphous In–Ga–Zn oxide (In:Ga:Zn = 4:2:3)", "cell": {"name": "cell 3, site 76", "atoms_with_no_defect": "In32 Ga16 Zn24 O96", "side_Å": 13.0, "film's_density_g/cm³": 6.04}, "charge": "−1", "hydrogen_is": "a hydroxyl", "atoms_within_4_Å_of_the_defect_or_described_below,_by_their_numbers_in_this_cell,_xyz_in_Å": "H 168: 0.00 0.00 0.00; O 88: 0.83 0.42 -0.36; O 157: -1.29 -1.01 0.64; Zn 51: 0.83 2.32 -0.05; Zn 61: 0.28 0.09 -2.47; In 0: 2.26 -0.91 0.98; O 79: -1.14 2.66 -0.25; O 72: -1.60 0.37 -2.41; In 16: -1.44 -0.15 2.53; In 26: -0.43 -2.88 0.87; Ga 39: -2.24 1.64 -1.30; O 94: 0.01 1.33 2.80; O 156: 1.69 -1.26 -2.44; Zn 54: -3.01 -1.14 -0.38; O 107: -0.13 -3.01 -1.29; O 76: 0.39 -1.16 3.36; O 80: -3.58 0.70 -0.39; O 143: 3.79 -0.56 -0.41; O 153: 1.64 3.31 -1.48; O 116: -2.86 1.35 2.44", "about_this_form": ["A wider search in r²SCAN has since found a lower form at this site and charge.", "In r²SCAN this form's highest filled level lies over the conduction edge or within 0.3 eV of it, so in a larger cell the band may take its electrons.", "Its H is bonded as at charge +1, and metals nearby trap the two further electrons. Except in Ga-rich films with no In, such forms nearly always lie over their site's form at +1 in HSE06, even with the Fermi level at the conduction edge."], "nuclei": [{"nucleus": "²H of atom 168", "is": "a hydroxyl's H", "neighbours_(and_how_many_O_each_metal_has)": "nearest O at 0.994 and 1.76 Å; its O has Zn at 1.93 Å (4 O), Zn at 2.20 Å (4 O), In at 2.37 Å (3 O)", "C_Q_MHz": {"r²SCAN": 0.208, "LAK": 0.207, "HSE06": 0.209}, "η": {"r²SCAN": 0.03, "LAK": 0.04, "HSE06": 0.03}}, {"nucleus": "¹⁷O of atom 88", "is": "a hydroxyl's O", "neighbours_(and_how_many_O_each_metal_has)": "Zn at 1.93 Å (4 O), Zn at 2.20 Å (4 O), In at 2.37 Å (3 O); H at 0.994 Å", "from_the_defect_Å": 0.99, "in_the_perfect_film": "Zn at 1.87 Å (4 O), Zn at 1.99 Å (4 O), In at 2.03 Å (4 O)", "moved_from_there_Å": 0.37, "in_the_perfect_film_in_r²SCAN": {"C_Q_MHz": 5.43, "η": 0.9}, "C_Q_MHz": {"r²SCAN": -4.44, "LAK": -4.74, "HSE06": -4.53}, "η": {"r²SCAN": 0.32, "LAK": 0.28, "HSE06": 0.3}}, {"nucleus": "¹¹⁵In of atom 0", "is": "a metal with a share of the trapped electrons", "neighbours": "O at 2.09, 2.27 and 2.37 Å; nearest metal Zn at 2.74 Å", "from_the_defect_Å": 2.63, "in_the_perfect_film": "O at 2.03, 2.05, 2.12 and 2.12 Å; nearest metal Zn at 3.13 Å", "moved_from_there_Å": 0.75, "s_electrons_gained_in_r²SCAN": 0.25, "in_the_perfect_film_in_r²SCAN": {"C_Q_MHz": 335, "η": 0.35}, "C_Q_MHz": {"r²SCAN": -418, "LAK": -429, "HSE06": -444}, "η": {"r²SCAN": 0.38, "LAK": 0.35, "HSE06": 0.34}}], "other_atoms_within_4_Å": {"columns": "the atom (and its neighbours), its distance from the defect in Å, C_Q in MHz in the perfect film in r²SCAN, the same here in r²SCAN, LAK and HSE06, and η here in r²SCAN", "rows": ["O 157 (In2Zn) 1.76 5.25 3.26 3.00 3.44 0.34", "Zn 51 (4 O) 2.47 -17.3 -15.3 -15.4 -15.8 0.61", "Zn 61 (4 O) 2.49 33.9 41.5 42.2 41.8 0.41", "O 79 (Ga2Zn) 2.91 5.31 5.58 5.17 5.81 0.60", "O 72 (GaZn2) 2.92 4.73 4.67 4.41 4.81 0.23", "In 16 (5 O, was 4 O) 2.92 -281 95 93 100 0.32", "In 26 (5 O, was 6 O) 3.04 -298 -311 -310 -330 0.80", "Ga 39 (4 O) 3.07 -15.4 14.4 14.5 15.3 0.75", "O 94 (In2Ga) 3.10 2.80 3.96 3.72 4.17 0.96", "O 156 (Ga2Zn) 3.22 5.41 5.76 5.42 5.93 0.51", "Zn 54 (4 O) 3.24 -11.0 -11.0 -11.2 -11.4 0.60", "O 107 (InGa2) 3.28 5.08 4.93 4.58 5.18 0.13", "O 76 (In3Zn, was In2Zn) 3.58 3.96 2.38 2.32 2.43 0.55", "O 80 (In2GaZn) 3.67 2.54 2.27 2.20 2.28 0.26", "O 143 (In3Ga) 3.85 3.19 2.83 2.52 2.99 0.85", "O 153 (GaZn2) 3.98 -4.66 4.89 4.55 5.10 0.73", "O 116 (In3) 4.00 4.68 5.29 4.81 5.58 0.04"]}, "run_times": ["r²SCAN ground state, with core levels and field gradients, in VASP, 2 runs (168 to 169 atoms): 706 to 786 s each on 16 vCPUs (AMD EPYC).", "LAK ground state, with core levels and field gradients, in VASP (169 atoms): 818 s on 16 vCPUs (AMD EPYC).", "HSE06 ground state, with core levels and field gradients, in VASP (169 atoms): 4,684 s on 16 vCPUs (AMD EPYC)."]}